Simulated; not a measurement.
{"formula": "AuAsO4", "space_group": "C2/c", "property": "large polarons", "method": {"name": "r²SCAN, by Fröhlich's model and Feynman's solution of it, from the band masses, the Born charges and the vibrations at Γ", "program": "dft", "known_error": "In our tests on six simple semiconductors and halides, the electrons' coupling lay within 20% of the value that follows from measurements in five (listed by Devreese, arXiv:cond-mat/0004497) and was half of it in CuCl (whose measured phonon we took from memory), and holes, edges of d or f bands and compounds of Pb, Bi or Po weren't tested."}, "notes": ["Spin–orbit coupling is left out. Where an edge is made of the levels of Au or As, other than s levels, it can change that carrier's mass severalfold, and the other values change with the mass.", "Masses are in electron masses, at the polar phonons' energy from each band edge, and α is the Fröhlich coupling. The model leaves out short-range forces, which can trap a carrier whatever its α.", "Here k is in the reciprocal vectors of the cell that is given.", "The remaining notes are on the crystal's structure and ground state.", "In our tests on compounds of Rh, Ir, Pd, Pt or Au with oxygen or a halogen, the gap in r²SCAN was typically 30 to 50% narrower than HSE06's, which may itself be too wide."], "caution": "Some of these results are doubtful; see the notes after them.", "values": {"electron_frohlich_coupling": 2.15, "electron_polaron_binding_meV": 152, "electron_polaron_mass_m_e": 6.7, "hole_frohlich_coupling": 2.16, "hole_polaron_binding_meV": 151, "hole_polaron_mass_m_e": 4.6, "mean_longitudinal_polar_phonon_meV": 69}, "structure": {"cell": {"a": 8.031, "b": 5.879, "c": 7.849, "beta": 96.33}, "sites": [["Au", "4c", 0.25, 0.25, 0], ["As", "4e", 0, 0.0658, 0.25], ["O", "8f", 0.0212, 0.2291, 0.0743], ["O", "8f", 0.1808, 0.0861, 0.7826]], "relaxed_in": "r²SCAN", "starting_structure": "a calculated one from the Materials Project"}, "ground_state": {"method": "r²SCAN", "program": "dft", "energy_above_hull_meV_per_atom": 0, "magnetic_order": "none"}, "notes_on_the_results": {"notes": ["ε∞ is 3.97 and ε₀ is 5.94, and 1/ε∞ − 1/ε₀, as a mean over directions, is 0.0839. The longitudinal polar modes that screen most lie between 29 and 108 meV. One mean stands for them only roughly.", "Electrons, at a point near k = (0.86, 0, −0.33): the conductivity mass is 4.3, and α uses ⟨√m⟩² = 3.0. Summed over the polar modes, α is 2.15, and with a mean phonon of 69 meV the length √(ħ/2mω) is 4.3 Å. The polaron is bound by 152 meV, and its mass is 6.7. So heavy a carrier, with so short a length, may really be a small polaron, which this model doesn't describe.", "Holes, at the zone-boundary point k = (1, 0, 0): the conductivity mass is 2.8, and α uses ⟨√m⟩² = 2.9. Summed over the polar modes, α is 2.16, and with a mean phonon of 68 meV the length √(ħ/2mω) is 4.4 Å. The polaron is bound by 151 meV, and its mass is 4.6. With the band's anisotropy, the coupling adds to the polaron's mass, to first order, as α = 2.56 would in a round band. By direction and band, the masses run from about 1.3 to 10 or more, so one mass stands for them only roughly. So heavy a carrier, with so short a length, may really be a small polaron, which this model doesn't describe.", "Each band within 0.12 eV of an edge is calculated out to 0.4 Å⁻¹ from it, and interpolated smoothly between the calculated directions. The conductivity mass is from the carriers' mean squared speed in those bands, by Boltzmann's weights. Their kT is set to two fifths of the phonons' energy, so that a parabolic band's current would be carried at that energy.", "For the coupling and the range of masses, a band is taken as a parabola in each direction, which understates α and the polaron's mass where it flattens further out. Where it doesn't reach the phonons' energy, the parabola is fitted where it comes nearest to that, and is rough. In the coupling, a split-off band counts by its Boltzmann factor at 300 K, or is left out if it's over 0.04 eV away and flat in some direction. A polaron's mass is the conductivity mass times the factor that Feynman's whole solution gives for the ellipsoid that best fits its band."]}, "run_times": {"this_property": ["r²SCAN DFPT Γ-point phonons, permittivity and Born charges with their ground state (12 atoms, 96 k-points, further k-points of its own for the field's response): 31 s on 16 vCPUs (AMD EPYC).", "r²SCAN single point with band energies, 2 runs (12 atoms, 48 k-points): 6 s (bands at 105 k-points) and 9 s (bands at 197 k-points) on 16 vCPUs (AMD EPYC).", "r²SCAN single point with band energies, 14 runs (12 atoms, 48 k-points): from 5 s (bands at 15 k-points) to 39 s (bands at 30 k-points) on 4 vCPUs, summing to 3.0 min.", "Together these used 24 vCPU-minutes."]}}